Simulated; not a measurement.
{"formula": "BaCO3", "space_group": "C2/c", "property": "band gap", "method": {"name": "HSE06, without phonons or spin–orbit coupling, but for the values that name the coupling", "program": "dft"}, "notes": ["Coordinates of k are in the reciprocal axes of the conventional cell."], "values": {"band_gap_eV": 6.34, "gap_type": "indirect", "valence_top_at": "zone-boundary point k = (0, 1, 0)", "conduction_bottom_at": "Γ", "least_direct_gap_eV": 6.49, "least_direct_gap_at": "Γ", "band_gap_with_spin_orbit_eV": 6.34}, "structure": {"cell": {"a": 9.045, "b": 10.415, "c": 7.331, "beta": 112.7}, "sites": [["Ba", "4e", 0, 0.1019, 0.25], ["Ba", "4e", 0, 0.644, 0.25], ["C", "8f", 0.2474, 0.3788, 0.2074], ["O", "8f", 0.1159, 0.1246, 0.6453], ["O", "8f", 0.1697, 0.274, 0.1436], ["O", "8f", 0.1925, 0.4862, 0.1197]], "relaxed_in": "r²SCAN", "starting_structure": "a calculated one from the Alexandria database"}, "ground_state": {"method": "r²SCAN", "program": "dft", "energy_above_hull_meV_per_atom": 28, "band_gap_eV": 5.13, "magnetic_order": "none"}, "notes_on_the_results": {"notes": ["Spin–orbit coupling doesn't change the gap in r²SCAN on this structure, and so is taken not to change HSE06's.", "The remaining notes are on the crystal's structure and ground state.", "The crystal lies 28 meV per atom above another structure of this formula, a measured one (COD 9013804) in space group Pnma."], "on_the_method": {"known_error": "In our tests on 19 crystals other than halides to which it gave over 6 eV, HSE06 missed the measured gap, mostly an edge of absorption, by 0.65 eV on average, and was usually too narrow."}}, "run_times": {"this_property": ["HSE06 single point with band energies (20 atoms, 18 k-points, bands at 4 k-points): 10 s on 16 vCPUs (AMD EPYC).", "r²SCAN+SOC single point with band energies (20 atoms, 36 k-points, with a search for the band edges over many further k-points): 25 s on 16 vCPUs (Intel Xeon).", "Together these used 9.3 vCPU-minutes.", "Of these, the runs added for a study of the band edges with spin–orbit coupling (methods run: r²SCAN+SOC) used 6.7 vCPU-minutes.", "A calculation may also rest on runs that weren't added for it."]}}